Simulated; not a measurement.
{"formula": "LaPrI6", "space_group": "Amm2", "property": "effective masses", "method": {"name": "r²SCAN+rVV10 without spin–orbit coupling or phonons, as the bare bands' conductivity masses, averaged over each edge's carriers at 300 K", "program": "Our DFT code and BoltzTraP2 26.3.1", "known_error": "We have no test with 4f electrons in the core, and in our tests against HSE06 with spin–orbit coupling, r²SCAN's mean masses were 8% off for the electrons of 12 semiconductors and 13% off for the holes of nine, which were mostly too light."}, "notes": ["The layers lie in the ab plane.", "A carrier's mass is the harmonic mean over directions.", "The distance to the next band is the least at one k-point, among the states within 0.1 eV of the edge.", "Spin–orbit coupling on its heavy atoms can change the masses markedly.", "Real 4f levels, which are left out, can lie within the gap, and then take the place of a band edge.", "Coordinates of k are in the reciprocal axes of the conventional cell.", "The remaining notes are on the crystal's structure and ground state.", "Pr is calculated as trivalent, with its 4f electrons held in the core, so their moment and levels are left out. Its PAW file is pslibrary's, regenerated with an added f projector that was set by agreement with VASP.", "The gap in r²SCAN+rVV10 is usually too narrow, but the 4f levels that are left out, above all Pr's and Tb's, can really lie inside a wide gap, and make the real one narrower still.", "With spin–orbit coupling a gap in r²SCAN+rVV10 is usually too narrow, so it needn't be nearer the real one than the gap without.", "The ground state's values with spin–orbit coupling are our DFT code's without it, plus the changes that VASP finds in r²SCAN, since our DFT code can't add it with our PAW files that hold 4f electrons in the core."], "caution": "The crystal's structure or ground state is in some doubt; see the notes after the results.", "structure": {"cell": {"a": 10.047, "b": 4.389, "c": 14.051}, "sites": [["La", "2a", 0, 0, 0], ["Pr", "2b", 0.5, 0, 0.4852], ["I", "2a", 0, 0, 0.6645], ["I", "2b", 0.5, 0, 0.8226], ["I", "4c", 0.1863, 0, 0.3869], ["I", "4c", 0.316, 0, 0.0978]], "relaxed_in": "r²SCAN+rVV10", "starting_structure": "a calculated one from the Open Quantum Materials Database"}, "values": {"electron_mass_mₑ": 1.2, "electron_masses_by_direction_mₑ": {"along b": 0.86, "along a": 1.3, "along c": 1.7}, "electron_mass_within_layers_mₑ": 1.0, "electron_density_of_states_mass_mₑ": 1.3, "effective_density_of_conduction_states_at_300_K_per_cm3": 3.7e+19, "conduction_bottom_at": "zone-boundary point k = (0, 0, 1)", "distance_to_the_next_conduction_band_eV": 0.23, "hole_mass_mₑ": 0.74, "hole_masses_by_direction_mₑ": {"along a": 0.32, "along c": 1.7, "along b": 2.5}, "hole_mass_within_layers_mₑ": 0.57, "hole_density_of_states_mass_mₑ": 1.1, "effective_density_of_valence_states_at_300_K_per_cm3": 2.9e+19, "valence_top_at": "Γ", "distance_to_the_next_valence_band_eV": 0.3}, "ground_state": {"method": "r²SCAN+rVV10", "program": "our DFT code", "energy_above_hull_meV_per_atom": 1, "magnetic_order_without_4f_moments": "none"}, "notes_on_the_results": {"notes": ["The remaining notes are on the crystal's structure and ground state.", "The ground state's band edges weren't searched for again with spin–orbit coupling, so its gap with that may be too wide."]}, "run_times": {"this_property": ["Our DFT code, r²SCAN+rVV10 single point with band energies (8 atoms, 48 k-points, bands at 42 k-points): 37 s on 4 vCPUs (Intel Xeon).", "Our DFT code, r²SCAN+rVV10 single point with band energies, 5 runs (8 atoms, 48 k-points): from 16 s (bands at 231 k-points) to 44 s (bands at 320 k-points) on 16 vCPUs (Intel Xeon), summing to 2.0 min.", "BoltzTraP2, band interpolation and Boltzmann transport (8 atoms, 4 bands, 477 irreducible k-points): 14 s on 4 vCPUs (Intel Xeon).", "Together these used 35 vCPU-minutes."]}}